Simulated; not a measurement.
{"formula": "K2CuIn3Se6", "space_group": "C2/c", "property": "the band gap as a Kohn–Sham gap plus an explicit derivative discontinuity", "method": {"name": "the GLLB-SC potential, starting from the crystal as relaxed in r²SCAN+rVV10", "program": "GPAW 26.7.0", "run_in": "GLLB-SC", "in_general": "Kuisma and colleagues' potential (2010) models exact exchange, and jumps when an electron is added. It runs self-consistently on the ground state's structure, in any antiferromagnetic order, without spin–orbit coupling. Against measured gaps (Tran and Blaha's list, 2017), at measured cells, ours err by 0.35 eV without bias for 29 common s–p semiconductors. They average 0.8 eV too high for 19 wide-gap insulators, and 0.9 too low for four copper(I) compounds. GPAW gives the levels and the discontinuity, and our own scripts find the band edges. Any check in JDFTx uses pseudopotentials from an atomic solver of our own, since it can't read GPAW's files."}, "structure": {"cell": {"a": 11.464, "b": 11.473, "c": 21.231, "beta": 97.87}, "sites": [["K", "8f", 0.0696, 0.1747, 0.0838], ["K", "8f", 0.1538, 0.451, 0.4162], ["Cu", "8f", 0.25, 0.1869, 0.75], ["In", "4e", 0, 0.0613, 0.25], ["In", "4e", 0, 0.5647, 0.25], ["In", "8f", 0.0346, 0.1869, 0.8859], ["In", "8f", 0.2154, 0.437, 0.6138], ["Se", "8f", 0.061, 0.3217, 0.5381], ["Se", "8f", 0.1037, 0.4218, 0.1794], ["Se", "8f", 0.1247, 0.0595, 0.68], ["Se", "8f", 0.1395, 0.2042, 0.3206], ["Se", "8f", 0.1602, 0.3145, 0.82], ["Se", "8f", 0.1686, 0.0521, 0.962]], "relaxed_in": "r²SCAN+rVV10", "starting_structure": "a measured one from the Crystallography Open Database"}, "values": {"band_gap_in_GLLB-SC_in_eV": 2.16, "excess_of_the_least_direct_gap_over_the_band_gap_in_GLLB-SC_in_eV": 0}, "notes_on_the_results": {"notes": ["Band gap in GLLB-SC, by GPAW, on the structure that r²SCAN+rVV10 gave: 2.16 eV, direct, at Γ.", "The Kohn–Sham levels lie 1.51 eV apart, and the derivative discontinuity raises the empty ones by 0.65 eV.", "Band gap in r²SCAN+rVV10 itself, by our DFT code in the ground state: 1.11 eV, direct, at Γ."]}, "run_times": {"this_calculation": ["GPAW, GLLB-SC ground state and band-edge search (48 atoms, 9 k-points): 2.8 h on 16 vCPUs (AMD EPYC)."]}}